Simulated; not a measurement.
{"formula": "Ba3Zn9In2", "space_group": "Immm", "property": "orbital make-up of the electronic states", "method": {"name": "r²SCAN, with Löwdin's projections of the states", "program": "our DFT code", "known_error": "In our tests on 61 crystals, our DFT code and VASP agreed within 0.05 eV on a centre and 1 point on a share nine times in ten, but another choice of orbitals often changes a share by 10 to 60% of itself, and typically moves a centre by 0.1 eV, or by 0.3 for an early metal's d and 0.7 for a metal's p."}, "notes": ["Our DFT code projects the states on free atoms' orbitals, made orthogonal by Löwdin's method, and our own script averages over energy, so counts and shares are approximate.", "A shell's centre is the mean energy of the middle 80% of its filled states, over all its element's atoms, and its marks are the means around their 10% and 90% points. Its count includes its share of the bonds, so a formally empty shell has one too.", "In our tests against measurement (in arXiv:1505.05245 and arXiv:2007.11150), r²SCAN put the d states of Zn and Cd 1.6 to 3.2 eV too high.", "Energies are from the Fermi level, and states are counted down to −17 eV. A shell may have gaps between its marks, so its centre is a mean and needn't be a level. Weight in a distant band can pull a mark far out, and the centre too.", "Densities of states are of both spins, and are converged to about 5%, except beside narrow peaks and in dips. Those at the Fermi level are averaged over about 0.1 eV, so beside a steep edge they take in its tail.", "The empty d shell of Ba is projected on for the shares, and not for the counts.", "The d shell of Ba is wide enough to take in part of the neighbours' states, so its weight at the Fermi level can be too high.", "These states are calculated without spin–orbit coupling, which would split Ba 5p and In 5p."], "caution": "Some of these results are doubtful; see the notes after them.", "structure": {"cell": {"a": 4.678, "b": 9.29, "c": 15.031}, "sites": [["Ba", "2a", 0, 0, 0], ["Ba", "4i", 0, 0, 0.289], ["Zn", "2d", 0.5, 0, 0.5], ["Zn", "8l", 0, 0.2804, 0.1343], ["Zn", "8l", 0, 0.3581, 0.3456], ["In", "4h", 0, 0.1791, 0.5]], "relaxed_in": "r²SCAN", "starting_structure": "a guess, made by putting other elements into a known structure and scaling its cell"}, "values": {"filled_shells": {"Ba 5p": {"electrons_per_atom": 6.0, "centre_eV": -13.65, "lower_mark_eV": -14.1, "upper_mark_eV": -13.1}, "Zn 3d": {"electrons_per_atom": 10.0, "centre_eV": -7.41, "lower_mark_eV": -7.7, "upper_mark_eV": -7.1}, "In 5s": {"electrons_per_atom": 1.6, "centre_eV": -5.48, "lower_mark_eV": -8.3, "upper_mark_eV": -1.9}, "In 5p": {"electrons_per_atom": 3.2, "centre_eV": -2.78, "lower_mark_eV": -6.8, "upper_mark_eV": -0.5}}, "states_at_the_fermi_level_per_eV_per_atom": 0.46, "mean_states_per_eV_per_atom_in_ranges_from_the_fermi_level": {"−1.5 to 0 eV": 0.44, "−0.3 to 0 eV": 0.5, "0 to 0.3 eV": 0.43, "0 to 1.5 eV": 0.42}, "shares_at_the_fermi_level_percent": {"Ba 5d": 42, "In 5p": 12, "In 5s": 1, "Zn 3d": 1, "the rest": 43}, "states_at_the_fermi_level_per_eV_per_atom_of_its_element": {"Ba 5d": 0.91, "Zn 3d": 0.007, "In 5s": 0.048, "In 5p": 0.39}}, "ground_state": {"method": "r²SCAN", "program": "our DFT code", "energy_above_hull_meV_per_atom": 145, "magnetic_order": "none"}, "notes_on_the_results": {"notes": ["Within 1.5 eV of the Fermi level the density of states, per eV and atom and averaged over about 0.1 eV, is highest (0.56) at +0.40 eV. Within 1.5 eV of the Fermi level it is lowest (0.33) at +0.95 eV.", "The rest of the states lies in shells that aren't named, such as most elements' outer s, or in no orbital, as between the atoms. At the Fermi level it is so large that the named shells are a poor description. Most metals' empty p shells aren't projected on, so their neighbours' counts and shares take in part of that weight."]}, "run_times": {"this_property": ["Our DFT code, r²SCAN single point with density of states, 2 runs (14 atoms, 9×9×9 k-mesh, 16×16×16 k-mesh for the density of states): 1.8 to 2.3 min each on 16 vCPUs (AMD EPYC).", "Of these, the runs added for the analysis of the shells (methods run: r²SCAN) used 36 vCPU-minutes.", "Of these, the runs added for the analysis of the Fermi level (methods run: r²SCAN) used 29 vCPU-minutes.", "A calculation may also rest on runs that weren't added for it."]}}